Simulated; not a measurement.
{"material": "amorphous SiTiO₄ on 4H-SiC", "family": "amorphous insulators on GaN and silicon carbide", "design": {"channel": "4H-SiC", "host": "Si", "guest": "Ti", "share": 0.5, "nitrogen": 0}, "what": "one periodic stack of amorphous SiTiO₄ and 4H-SiC(0001), with two interfaces", "formula": "Ti17C120H24O80Si137", "method": "Quenched from the melt with the learned potential PET-MAD, and partly relaxed in r²SCAN with the channel's inner planes held. The barriers use this stack's line-up, HSE06 edges for the channel, and dielectric-dependent PBE0 edges for the vibrating glass. The channel is two mirrored halves, whose backs are capped with hydrogen and face each other across a gap.", "check_against_measurements": {"summary": "Barriers for holes were compared with 18 photoemission values from three groups, mostly of simple oxides on GaN. A change of insulator within one group's values was 0.63 eV off, against 1.03 eV for predicting no change, but among the metal oxides alone it was hardly better than predicting no change. Barriers for electrons failed the same check (1.6 eV off, no better than no change), and oxynitrides, the interface's own dipole and the other properties are unchecked.", "properties": {"barrier for holes": {"bar": "missed, with an error in a change of 0.63 eV, where 0.5 was allowed and predicting no change gives 1.03", "least_change_taken_as_resolved": "0.65 eV"}}, "failed": {"barrier for electrons": "an error in a change of 1.63 eV, against a bar of 0.50 and 1.60 for predicting no change"}}, "caveats": ["The hybrid's gaps of these glasses can miss those of real films by about 2 eV either way. Silica's is 9.9 eV against a measured 8.9 (Afanas'ev and Stesmans, 2000), and MgO's barriers on GaN are 2.3 eV for holes and 0.1 for electrons, against a measured 1.2 and 2.8 (Supardan and colleagues, 2019)."], "caution": "Some of these results are doubtful; see the notes after them.", "against_photoemission": "This very pair wasn't compared. In the check's SiO₂ on 4H-SiC, the insulator's conduction edge over the channel's valence edge is 0.13 eV above one group's measured value, and the barrier for holes is 0.88 eV above one group's measured value. This design may miss by another amount.", "quench_ps": 13.8, "barriers_ev": {"electrons": 0.794, "holes": 2.651}, "r2scan_gap_at_one_k_point_ev": 2.284, "largest_force_left_ev_angstrom": 0.076, "structure_from_learned_potential": {"lattice_angstrom": [[9.228, 5.328, 0.0], [-9.228, 5.328, 0.0], [0.0, 0.0, 45.412]], "sites_fractional": [["Si", 0.9974, 0.5074, 0.601], ["Si", 0.1683, 0.8337, 0.6014], ["Si", 0.0002, 0.9918, 0.6062], ["Si", 0.1666, 0.3425, 0.6061], ["Si", 0.3332, 0.6664, 0.6042], ["Si", 0.3322, 0.1728, 0.6036], ["Si", 0.5005, 0.503, 0.6016], ["Si", 0.664, 0.8336, 0.6026], ["Si", 0.4986, 0.0015, 0.6049], ["Si", 0.6626, 0.3338, 0.6022], ["Si", 0.8263, 0.6644, 0.6011], ["Si", 0.8374, 0.176, 0.6058], ["C", 0.1699, 0.6688, 0.5886], ["C", 0.3342, 0.0049, 0.5899], ["C", 0.161, 0.1679, 0.5922], ["C", 0.3326, 0.5007, 0.5897], ["C", 0.4979, 0.835, 0.5903], ["C", 0.498, 0.3356, 0.5884], ["C", 0.664, 0.6693, 0.5873], ["C", 0.8358, 0.0034, 0.5927], ["C", 0.6671, 0.167, 0.5906], ["C", 0.8278, 0.4994, 0.588], ["C", 0.9982, 0.8303, 0.589], ["C", 0.0008, 0.3387, 0.5902], ["Si", 0.1678, 0.667, 0.5475], ["Si", 0.3341, 0.0013, 0.5482], ["Si", 0.1651, 0.167, 0.5492], ["Si", 0.3328, 0.4999, 0.5481], ["Si", 0.4992, 0.8335, 0.5484], ["Si", 0.4995, 0.3336, 0.5475], ["Si", 0.6659, 0.6669, 0.5469], ["Si", 0.8344, 0.0011, 0.5492], ["Si", 0.6669, 0.1663, 0.5485], ["Si", 0.8321, 0.4997, 0.5472], ["Si", 0.9996, 0.8332, 0.5477], ["Si", 0.0003, 0.3338, 0.5484], ["C", 0.1667, 0.5, 0.5343], ["C", 0.3333, 0.8333, 0.5343], ["C", 0.1667, 1.0, 0.5343], ["C", 0.3333, 0.3333, 0.5343], ["C", 0.5, 0.6667, 0.5343], ["C", 0.5, 0.1667, 0.5343], ["C", 0.6667, 0.5, 0.5343], ["C", 0.8333, 0.8333, 0.5343], ["C", 0.6667, 1.0, 0.5343], ["C", 0.8333, 0.3333, 0.5343], ["C", 0.0, 0.6667, 0.5343], ["C", 0.0, 0.1667, 0.5343], ["Si", 0.1667, 0.5, 0.4926], ["Si", 0.3333, 0.8333, 0.4926], ["Si", 0.1667, 1.0, 0.4926], ["Si", 0.3333, 0.3333, 0.4926], ["Si", 0.5, 0.6667, 0.4926], ["Si", 0.5, 0.1667, 0.4926], ["Si", 0.6667, 0.5, 0.4926], ["Si", 0.8333, 0.8333, 0.4926], ["Si", 0.6667, 1.0, 0.4926], ["Si", 0.8333, 0.3333, 0.4926], ["Si", 0.0, 0.6667, 0.4926], ["Si", 0.0, 0.1667, 0.4926], ["C", 0.1667, 0.6667, 0.4787], ["C", 0.3333, 0.0, 0.4787], ["C", 0.1667, 0.1667, 0.4787], ["C", 0.3333, 0.5, 0.4787], ["C", 0.5, 0.8333, 0.4787], ["C", 0.5, 0.3333, 0.4787], ["C", 0.6667, 0.6667, 0.4787], ["C", 0.8333, 0.0, 0.4787], ["C", 0.6667, 0.1667, 0.4787], ["C", 0.8333, 0.5, 0.4787], ["C", 0.0, 0.8333, 0.4787], ["C", 0.0, 0.3333, 0.4787], ["Si", 0.1667, 0.6667, 0.4371], ["Si", 0.3333, 0.0, 0.4371], ["Si", 0.1667, 0.1667, 0.4371], ["Si", 0.3333, 0.5, 0.4371], ["Si", 0.5, 0.8333, 0.4371], ["Si", 0.5, 0.3333, 0.4371], ["Si", 0.6667, 0.6667, 0.4371], ["Si", 0.8333, 0.0, 0.4371], ["Si", 0.6667, 0.1667, 0.4371], ["Si", 0.8333, 0.5, 0.4371], ["Si", 0.0, 0.8333, 0.4371], ["Si", 0.0, 0.3333, 0.4371], ["C", 1.0, 0.5, 0.4234], ["C", 0.1667, 0.8333, 0.4234], ["C", 0.0, 0.0, 0.4234], ["C", 0.1667, 0.3333, 0.4234], ["C", 0.3333, 0.6667, 0.4234], ["C", 0.3333, 0.1667, 0.4234], ["C", 0.5, 0.5, 0.4234], ["C", 0.6667, 0.8333, 0.4234], ["C", 0.5, 1.0, 0.4234], ["C", 0.6667, 0.3333, 0.4234], ["C", 0.8333, 0.6667, 0.4234], ["C", 0.8333, 0.1667, 0.4234], ["Si", 1.0, 0.5, 0.3817], ["Si", 0.1667, 0.8333, 0.3817], ["Si", 0.0, 0.0, 0.3817], ["Si", 0.1667, 0.3333, 0.3817], ["Si", 0.3333, 0.6667, 0.3817], ["Si", 0.3333, 0.1667, 0.3817], ["Si", 0.5, 0.5, 0.3817], ["Si", 0.6667, 0.8333, 0.3817], ["Si", 0.5, 1.0, 0.3817], ["Si", 0.6667, 0.3333, 0.3817], ["Si", 0.8333, 0.6667, 0.3817], ["Si", 0.8333, 0.1667, 0.3817], ["C", 0.1667, 0.6667, 0.3678], ["C", 0.3333, 0.0, 0.3678], ["C", 0.1667, 0.1667, 0.3678], ["C", 0.3333, 0.5, 0.3678], ["C", 0.5, 0.8333, 0.3678], ["C", 0.5, 0.3333, 0.3678], ["C", 0.6667, 0.6667, 0.3678], ["C", 0.8333, 0.0, 0.3678], ["C", 0.6667, 0.1667, 0.3678], ["C", 0.8333, 0.5, 0.3678], ["C", 0.0, 0.8333, 0.3678], ["C", 0.0, 0.3333, 0.3678], ["H", 0.1667, 0.6667, 0.3442], ["H", 0.3333, 0.0, 0.3442], ["H", 0.1667, 0.1667, 0.3442], ["H", 0.3333, 0.5, 0.3442], ["H", 0.5, 0.8333, 0.3442], ["H", 0.5, 0.3333, 0.3442], ["H", 0.6667, 0.6667, 0.3442], ["H", 0.8333, 0.0, 0.3442], ["H", 0.6667, 0.1667, 0.3442], ["H", 0.8333, 0.5, 0.3442], ["H", 0.0, 0.8333, 0.3442], ["H", 0.0, 0.3333, 0.3442], ["Si", 0.0015, 0.5022, 0.0005], ["Si", 0.1687, 0.8354, 0.0004], ["Si", 0.0015, 0.0031, 0.0021], ["Si", 0.1659, 0.3331, 0.0015], ["Si", 0.331, 0.665, 0.0021], ["Si", 0.3326, 0.1705, 0.0012], ["Si", 0.5006, 0.5042, 0.9962], ["Si", 0.6667, 0.8397, 0.9989], ["Si", 0.4937, 0.9982, 0.9991], ["Si", 0.669, 0.3361, 0.9994], ["Si", 0.837, 0.6724, 0.9994], ["Si", 0.8313, 0.1681, 0.9993], ["C", 0.1653, 0.6682, 0.0148], ["C", 0.3329, 0.0029, 0.014], ["C", 0.1672, 0.1689, 0.0159], ["C", 0.3344, 0.4991, 0.0139], ["C", 0.4989, 0.8351, 0.0136], ["C", 0.5021, 0.338, 0.0123], ["C", 0.667, 0.6706, 0.0118], ["C", 0.8334, 0.0028, 0.0138], ["C", 0.663, 0.1653, 0.0129], ["C", 0.8344, 0.5032, 0.0136], ["C", 0.0025, 0.836, 0.0141], ["C", 0.9985, 0.3338, 0.0137], ["Si", 0.166, 0.6668, 0.0559], ["Si", 0.3335, 0.0005, 0.0556], ["Si", 0.1668, 0.1671, 0.0564], ["Si", 0.3341, 0.4995, 0.0554], ["Si", 0.5003, 0.8341, 0.0553], ["Si", 0.5006, 0.3348, 0.0547], ["Si", 0.6663, 0.6671, 0.0544], ["Si", 0.833, 0.0004, 0.0554], ["Si", 0.6656, 0.1661, 0.055], ["Si", 0.8335, 0.5007, 0.0552], ["Si", 0.0005, 0.8335, 0.0556], ["Si", 0.9995, 0.3331, 0.0555], ["C", 0.1667, 0.5, 0.0692], ["C", 0.3333, 0.8333, 0.0692], ["C", 0.1667, 1.0, 0.0692], ["C", 0.3333, 0.3333, 0.0692], ["C", 0.5, 0.6667, 0.0692], ["C", 0.5, 0.1667, 0.0692], ["C", 0.6667, 0.5, 0.0692], ["C", 0.8333, 0.8333, 0.0692], ["C", 0.6667, 1.0, 0.0692], ["C", 0.8333, 0.3333, 0.0692], ["C", 0.0, 0.6667, 0.0692], ["C", 0.0, 0.1667, 0.0692], ["Si", 0.1667, 0.5, 0.1109], ["Si", 0.3333, 0.8333, 0.1109], ["Si", 0.1667, 1.0, 0.1109], ["Si", 0.3333, 0.3333, 0.1109], ["Si", 0.5, 0.6667, 0.1109], ["Si", 0.5, 0.1667, 0.1109], ["Si", 0.6667, 0.5, 0.1109], ["Si", 0.8333, 0.8333, 0.1109], ["Si", 0.6667, 1.0, 0.1109], ["Si", 0.8333, 0.3333, 0.1109], ["Si", 0.0, 0.6667, 0.1109], ["Si", 0.0, 0.1667, 0.1109], ["C", 0.1667, 0.6667, 0.1248], ["C", 0.3333, 0.0, 0.1248], ["C", 0.1667, 0.1667, 0.1248], ["C", 0.3333, 0.5, 0.1248], ["C", 0.5, 0.8333, 0.1248], ["C", 0.5, 0.3333, 0.1248], ["C", 0.6667, 0.6667, 0.1248], ["C", 0.8333, 0.0, 0.1248], ["C", 0.6667, 0.1667, 0.1248], ["C", 0.8333, 0.5, 0.1248], ["C", 0.0, 0.8333, 0.1248], ["C", 0.0, 0.3333, 0.1248], ["Si", 0.1667, 0.6667, 0.1663], ["Si", 0.3333, 0.0, 0.1663], ["Si", 0.1667, 0.1667, 0.1663], ["Si", 0.3333, 0.5, 0.1663], ["Si", 0.5, 0.8333, 0.1663], ["Si", 0.5, 0.3333, 0.1663], ["Si", 0.6667, 0.6667, 0.1663], ["Si", 0.8333, 0.0, 0.1663], ["Si", 0.6667, 0.1667, 0.1663], ["Si", 0.8333, 0.5, 0.1663], ["Si", 0.0, 0.8333, 0.1663], ["Si", 0.0, 0.3333, 0.1663], ["C", 1.0, 0.5, 0.1801], ["C", 0.1667, 0.8333, 0.1801], ["C", 0.0, 0.0, 0.1801], ["C", 0.1667, 0.3333, 0.1801], ["C", 0.3333, 0.6667, 0.1801], ["C", 0.3333, 0.1667, 0.1801], ["C", 0.5, 0.5, 0.1801], ["C", 0.6667, 0.8333, 0.1801], ["C", 0.5, 1.0, 0.1801], ["C", 0.6667, 0.3333, 0.1801], ["C", 0.8333, 0.6667, 0.1801], ["C", 0.8333, 0.1667, 0.1801], ["Si", 1.0, 0.5, 0.2218], ["Si", 0.1667, 0.8333, 0.2218], ["Si", 0.0, 0.0, 0.2218], ["Si", 0.1667, 0.3333, 0.2218], ["Si", 0.3333, 0.6667, 0.2218], ["Si", 0.3333, 0.1667, 0.2218], ["Si", 0.5, 0.5, 0.2218], ["Si", 0.6667, 0.8333, 0.2218], ["Si", 0.5, 1.0, 0.2218], ["Si", 0.6667, 0.3333, 0.2218], ["Si", 0.8333, 0.6667, 0.2218], ["Si", 0.8333, 0.1667, 0.2218], ["C", 0.1667, 0.6667, 0.2357], ["C", 0.3333, 0.0, 0.2357], ["C", 0.1667, 0.1667, 0.2357], ["C", 0.3333, 0.5, 0.2357], ["C", 0.5, 0.8333, 0.2357], ["C", 0.5, 0.3333, 0.2357], ["C", 0.6667, 0.6667, 0.2357], ["C", 0.8333, 0.0, 0.2357], ["C", 0.6667, 0.1667, 0.2357], ["C", 0.8333, 0.5, 0.2357], ["C", 0.0, 0.8333, 0.2357], ["C", 0.0, 0.3333, 0.2357], ["H", 0.1667, 0.6667, 0.2592], ["H", 0.3333, 0.0, 0.2592], ["H", 0.1667, 0.1667, 0.2592], ["H", 0.3333, 0.5, 0.2592], ["H", 0.5, 0.8333, 0.2592], ["H", 0.5, 0.3333, 0.2592], ["H", 0.6667, 0.6667, 0.2592], ["H", 0.8333, 0.0, 0.2592], ["H", 0.6667, 0.1667, 0.2592], ["H", 0.8333, 0.5, 0.2592], ["H", 0.0, 0.8333, 0.2592], ["H", 0.0, 0.3333, 0.2592], ["O", 0.3154, 0.6513, 0.9672], ["O", 0.995, 0.8217, 0.9132], ["Ti", 0.8388, 0.4026, 0.937], ["Si", 0.9829, 0.5537, 0.6702], ["O", 0.3234, 0.1998, 0.8587], ["O", 0.7921, 0.2619, 0.9077], ["Ti", 0.8174, 0.7394, 0.7146], ["O", 0.0625, 0.3852, 0.7504], ["Ti", 0.1724, 0.1738, 0.8322], ["Si", 0.8304, 0.2396, 0.6754], ["Si", 0.4495, 0.369, 0.8602], ["O", 0.4122, 0.8772, 0.6954], ["Ti", 0.1731, 0.0466, 0.7203], ["O", 0.2565, 0.2366, 0.7138], ["O", 0.7858, 0.2996, 0.7405], ["O", 0.6701, 0.8695, 0.9633], ["O", 0.704, 0.6978, 0.9203], ["O", 0.2987, 0.7652, 0.9198], ["O", 0.1858, 0.8384, 0.9643], ["O", 0.1486, 0.146, 0.918], ["O", 0.0467, 0.0388, 0.8697], ["Ti", 0.7198, 0.0141, 0.9357], ["O", 0.2981, 0.2608, 0.798], ["O", 0.241, 0.6689, 0.7466], ["Si", 0.0779, 0.8678, 0.6604], ["Si", 0.6801, 0.5212, 0.817], ["Si", 0.9329, 0.6358, 0.8026], ["O", 0.8602, 0.0181, 0.9132], ["O", 0.9303, 0.3972, 0.8548], ["O", 0.3043, 0.0027, 0.9162], ["O", 0.9787, 0.7064, 0.6784], ["O", 0.3394, 0.1967, 0.6389], ["O", 0.947, 0.2516, 0.7], ["Ti", 0.1506, 0.9394, 0.7834], ["Ti", 0.4448, 0.8141, 0.8879], ["Si", 0.6616, 0.6685, 0.6515], ["O", 0.52, 0.5194, 0.6382], ["O", 0.8201, 0.1689, 0.9631], ["O", 0.2297, 0.6119, 0.8543], ["Ti", 0.499, 0.2921, 0.6633], ["O", 0.0874, 0.2834, 0.8297], ["Si", 0.0105, 0.1154, 0.8965], ["O", 0.0202, 0.0225, 0.9662], ["O", 0.3308, 0.6548, 0.6401], ["O", 0.535, 0.4242, 0.6909], ["O", 0.1287, 0.5564, 0.6811], ["O", 0.6573, 0.8082, 0.6383], ["O", 0.3, 0.4999, 0.9193], ["Ti", 0.2534, 0.791, 0.8364], ["O", 0.5, 0.5103, 0.9605], ["O", 0.3835, 0.4527, 0.8407], ["O", 0.8347, 0.6578, 0.8277], ["Ti", 0.1013, 0.4663, 0.8326], ["O", 0.7985, 0.6604, 0.6368], ["O", 0.2689, 0.8903, 0.8023], ["O", 0.5068, 0.6931, 0.8898], ["O", 0.8575, 0.2066, 0.6414], ["O", 0.0644, 0.035, 0.7573], ["O", 0.8612, 0.6913, 0.9642], ["O", 0.3382, 0.5073, 0.6904], ["Si", 0.9393, 0.3509, 0.8878], ["O", 0.69, 0.3437, 0.9638], ["O", 0.4732, 0.1443, 0.6856], ["O", 0.1735, 0.3777, 0.6419], ["O", 0.03, 0.4849, 0.9106], ["Ti", 0.3656, 0.8649, 0.7362], ["Si", 0.1631, 0.1652, 0.9532], ["O", 0.686, 0.6992, 0.6862], ["O", 0.5985, 0.403, 0.8422], ["O", 0.4694, 0.9841, 0.9623], ["O", 0.2347, 0.5181, 0.796], ["Ti", 0.4011, 0.4171, 0.7175], ["Ti", 0.199, 0.5655, 0.935], ["O", 0.0067, 0.9523, 0.6419], ["O", 0.3093, 0.1698, 0.9651], ["O", 0.8195, 0.5366, 0.9179], ["O", 0.0071, 0.4966, 0.9642], ["Si", 0.2186, 0.5216, 0.7596], ["O", 0.6819, 0.0976, 0.6844], ["O", 0.5776, 0.9671, 0.9092], ["O", 0.5769, 0.5552, 0.7973], ["O", 0.0292, 0.2665, 0.887], ["O", 0.4954, 0.9956, 0.6406], ["O", 0.6482, 0.3313, 0.6378], ["O", 0.4332, 0.8817, 0.8514], ["O", 0.777, 0.482, 0.7908], ["Si", 0.9049, 0.981, 0.7434], ["O", 0.1828, 0.9714, 0.6854], ["O", 0.0884, 0.001, 0.814], ["O", 0.5164, 0.9382, 0.7543], ["O", 0.8175, 0.5835, 0.7291], ["O", 0.0579, 0.6071, 0.814], ["Si", 0.245, 0.5226, 0.6643], ["O", 0.8631, 0.1029, 0.7479], ["Ti", 0.1465, 0.9517, 0.8914], ["Si", 0.9149, 0.2641, 0.7349], ["Si", 0.3216, 0.9047, 0.9411], ["O", 0.9948, 0.7572, 0.7775], ["O", 0.1703, 0.8326, 0.6372], ["Si", 0.8471, 0.6943, 0.9285], ["O", 0.8427, 0.4004, 0.6799], ["O", 0.5326, 0.3744, 0.7453], ["O", 0.9574, 0.9468, 0.7102], ["O", 0.1595, 0.3095, 0.9651], ["O", 0.7743, 0.8144, 0.7471], ["O", 0.352, 0.4879, 0.7531], ["O", 0.9894, 0.5373, 0.6353], ["Si", 0.5105, 0.0183, 0.6766], ["Ti", 0.376, 0.4494, 0.7993], ["O", 0.1628, 0.8474, 0.8628], ["Ti", 0.7106, 0.4175, 0.7494], ["Ti", 0.5079, 0.5612, 0.9188], ["O", 0.2619, 0.9775, 0.7449], ["O", 0.4937, 0.4229, 0.8939]]}, "structure_after_r2scan": {"lattice_angstrom": [[9.228, 5.328, 0.0], [-9.228, 5.328, 0.0], [0.0, 0.0, 45.412]], "sites_fractional": [["Si", 0.9978, 0.5045, 0.6011], ["Si", 0.1684, 0.8309, 0.6013], ["Si", 0.0018, 0.99, 0.6064], ["Si", 0.1674, 0.34, 0.6057], ["Si", 0.3338, 0.6639, 0.6042], ["Si", 0.3334, 0.1701, 0.6036], ["Si", 0.502, 0.5015, 0.6016], ["Si", 0.6653, 0.8319, 0.6029], ["Si", 0.4998, 0.9988, 0.6047], ["Si", 0.6643, 0.3317, 0.6023], ["Si", 0.8284, 0.6635, 0.6008], ["Si", 0.8383, 0.173, 0.6054], ["C", 0.17, 0.6663, 0.5887], ["C", 0.3349, 0.0022, 0.5901], ["C", 0.1624, 0.1662, 0.5924], ["C", 0.3338, 0.499, 0.5897], ["C", 0.4988, 0.8328, 0.5904], ["C", 0.4992, 0.3338, 0.5887], ["C", 0.6655, 0.6681, 0.5873], ["C", 0.8369, 0.0014, 0.5928], ["C", 0.668, 0.1649, 0.5906], ["C", 0.8291, 0.4981, 0.5881], ["C", 0.9996, 0.8295, 0.5889], ["C", 0.0014, 0.3366, 0.5901], ["Si", 0.1679, 0.6665, 0.5476], ["Si", 0.3342, 0.0008, 0.5483], ["Si", 0.1651, 0.1665, 0.5492], ["Si", 0.333, 0.4995, 0.5481], ["Si", 0.4994, 0.8329, 0.5484], ["Si", 0.4997, 0.3334, 0.5476], ["Si", 0.6661, 0.6667, 0.547], ["Si", 0.8346, 0.0006, 0.5492], ["Si", 0.667, 0.166, 0.5486], ["Si", 0.8321, 0.4994, 0.5472], ["Si", 0.9997, 0.833, 0.5477], ["Si", 0.0004, 0.3336, 0.5484], ["C", 0.1667, 0.5, 0.5343], ["C", 0.3333, 0.8333, 0.5343], ["C", 0.1667, 1.0, 0.5343], ["C", 0.3333, 0.3333, 0.5343], ["C", 0.5, 0.6667, 0.5343], ["C", 0.5, 0.1667, 0.5343], ["C", 0.6667, 0.5, 0.5343], ["C", 0.8333, 0.8333, 0.5343], ["C", 0.6667, 1.0, 0.5343], ["C", 0.8333, 0.3333, 0.5343], ["C", 0.0, 0.6667, 0.5343], ["C", 0.0, 0.1667, 0.5343], ["Si", 0.1667, 0.5, 0.4926], ["Si", 0.3333, 0.8333, 0.4926], ["Si", 0.1667, 1.0, 0.4926], ["Si", 0.3333, 0.3333, 0.4926], ["Si", 0.5, 0.6667, 0.4926], ["Si", 0.5, 0.1667, 0.4926], ["Si", 0.6667, 0.5, 0.4926], ["Si", 0.8333, 0.8333, 0.4926], ["Si", 0.6667, 1.0, 0.4926], ["Si", 0.8333, 0.3333, 0.4926], ["Si", 0.0, 0.6667, 0.4926], ["Si", 0.0, 0.1667, 0.4926], ["C", 0.1667, 0.6667, 0.4787], ["C", 0.3333, 0.0, 0.4787], ["C", 0.1667, 0.1667, 0.4787], ["C", 0.3333, 0.5, 0.4787], ["C", 0.5, 0.8333, 0.4787], ["C", 0.5, 0.3333, 0.4787], ["C", 0.6667, 0.6667, 0.4787], ["C", 0.8333, 0.0, 0.4787], ["C", 0.6667, 0.1667, 0.4787], ["C", 0.8333, 0.5, 0.4787], ["C", 0.0, 0.8333, 0.4787], ["C", 0.0, 0.3333, 0.4787], ["Si", 0.1667, 0.6667, 0.4371], ["Si", 0.3333, 0.0, 0.4371], ["Si", 0.1667, 0.1667, 0.4371], ["Si", 0.3333, 0.5, 0.4371], ["Si", 0.5, 0.8333, 0.4371], ["Si", 0.5, 0.3333, 0.4371], ["Si", 0.6667, 0.6667, 0.4371], ["Si", 0.8333, 0.0, 0.4371], ["Si", 0.6667, 0.1667, 0.4371], ["Si", 0.8333, 0.5, 0.4371], ["Si", 0.0, 0.8333, 0.4371], ["Si", 0.0, 0.3333, 0.4371], ["C", 1.0, 0.5, 0.4234], ["C", 0.1667, 0.8333, 0.4234], ["C", 0.0, 0.0, 0.4234], ["C", 0.1667, 0.3333, 0.4234], ["C", 0.3333, 0.6667, 0.4234], ["C", 0.3333, 0.1667, 0.4234], ["C", 0.5, 0.5, 0.4234], ["C", 0.6667, 0.8333, 0.4234], ["C", 0.5, 1.0, 0.4234], ["C", 0.6667, 0.3333, 0.4234], ["C", 0.8333, 0.6667, 0.4234], ["C", 0.8333, 0.1667, 0.4234], ["Si", 1.0, 0.5, 0.3817], ["Si", 0.1667, 0.8333, 0.3817], ["Si", 0.0, 0.0, 0.3817], ["Si", 0.1667, 0.3333, 0.3817], ["Si", 0.3333, 0.6667, 0.3817], ["Si", 0.3333, 0.1667, 0.3817], ["Si", 0.5, 0.5, 0.3817], ["Si", 0.6667, 0.8333, 0.3817], ["Si", 0.5, 1.0, 0.3817], ["Si", 0.6667, 0.3333, 0.3817], ["Si", 0.8333, 0.6667, 0.3817], ["Si", 0.8333, 0.1667, 0.3817], ["C", 0.1667, 0.6667, 0.3678], ["C", 0.3333, 0.0, 0.3678], ["C", 0.1667, 0.1667, 0.3678], ["C", 0.3333, 0.5, 0.3678], ["C", 0.5, 0.8333, 0.3678], ["C", 0.5, 0.3333, 0.3678], ["C", 0.6667, 0.6667, 0.3678], ["C", 0.8333, 0.0, 0.3678], ["C", 0.6667, 0.1667, 0.3678], ["C", 0.8333, 0.5, 0.3678], ["C", 0.0, 0.8333, 0.3678], ["C", 0.0, 0.3333, 0.3678], ["H", 0.1667, 0.6667, 0.3442], ["H", 0.3333, 0.0, 0.3442], ["H", 0.1667, 0.1667, 0.3442], ["H", 0.3333, 0.5, 0.3442], ["H", 0.5, 0.8333, 0.3442], ["H", 0.5, 0.3333, 0.3442], ["H", 0.6667, 0.6667, 0.3442], ["H", 0.8333, 0.0, 0.3442], ["H", 0.6667, 0.1667, 0.3442], ["H", 0.8333, 0.5, 0.3442], ["H", 0.0, 0.8333, 0.3442], ["H", 0.0, 0.3333, 0.3442], ["Si", 0.0013, 0.4998, 0.0007], ["Si", 0.168, 0.8329, 0.0005], ["Si", 0.0012, 0.0008, 0.0021], ["Si", 0.1657, 0.3306, 0.0016], ["Si", 0.3306, 0.6624, 0.0021], ["Si", 0.3324, 0.1677, 0.0014], ["Si", 0.5004, 0.5015, 0.9968], ["Si", 0.667, 0.8378, 0.999], ["Si", 0.4928, 0.9958, 0.9992], ["Si", 0.6685, 0.3334, 0.9996], ["Si", 0.8367, 0.6697, 0.9995], ["Si", 0.8315, 0.1663, 0.9997], ["C", 0.1653, 0.6663, 0.0147], ["C", 0.3324, 0.0007, 0.0141], ["C", 0.167, 0.1668, 0.016], ["C", 0.3341, 0.497, 0.014], ["C", 0.4986, 0.8328, 0.0135], ["C", 0.5018, 0.3354, 0.0124], ["C", 0.6672, 0.6688, 0.0117], ["C", 0.8335, 0.0011, 0.0138], ["C", 0.6627, 0.1631, 0.013], ["C", 0.8342, 0.5012, 0.0136], ["C", 0.0017, 0.8338, 0.014], ["C", 0.9988, 0.3321, 0.0139], ["Si", 0.1658, 0.6665, 0.0558], ["Si", 0.3333, 0.0001, 0.0556], ["Si", 0.1668, 0.1668, 0.0564], ["Si", 0.3339, 0.499, 0.0554], ["Si", 0.5001, 0.8336, 0.0552], ["Si", 0.5005, 0.3342, 0.0547], ["Si", 0.6663, 0.6669, 0.0544], ["Si", 0.8331, 0.0002, 0.0554], ["Si", 0.6654, 0.1655, 0.055], ["Si", 0.8335, 0.5004, 0.0552], ["Si", 0.0005, 0.8332, 0.0555], ["Si", 0.9996, 0.3328, 0.0555], ["C", 0.1667, 0.5, 0.0692], ["C", 0.3333, 0.8333, 0.0692], ["C", 0.1667, 1.0, 0.0692], ["C", 0.3333, 0.3333, 0.0692], ["C", 0.5, 0.6667, 0.0692], ["C", 0.5, 0.1667, 0.0692], ["C", 0.6667, 0.5, 0.0692], ["C", 0.8333, 0.8333, 0.0692], ["C", 0.6667, 1.0, 0.0692], ["C", 0.8333, 0.3333, 0.0692], ["C", 0.0, 0.6667, 0.0692], ["C", 0.0, 0.1667, 0.0692], ["Si", 0.1667, 0.5, 0.1109], ["Si", 0.3333, 0.8333, 0.1109], ["Si", 0.1667, 1.0, 0.1109], ["Si", 0.3333, 0.3333, 0.1109], ["Si", 0.5, 0.6667, 0.1109], ["Si", 0.5, 0.1667, 0.1109], ["Si", 0.6667, 0.5, 0.1109], ["Si", 0.8333, 0.8333, 0.1109], ["Si", 0.6667, 1.0, 0.1109], ["Si", 0.8333, 0.3333, 0.1109], ["Si", 0.0, 0.6667, 0.1109], ["Si", 0.0, 0.1667, 0.1109], ["C", 0.1667, 0.6667, 0.1248], ["C", 0.3333, 0.0, 0.1248], ["C", 0.1667, 0.1667, 0.1248], ["C", 0.3333, 0.5, 0.1248], ["C", 0.5, 0.8333, 0.1248], ["C", 0.5, 0.3333, 0.1248], ["C", 0.6667, 0.6667, 0.1248], ["C", 0.8333, 0.0, 0.1248], ["C", 0.6667, 0.1667, 0.1248], ["C", 0.8333, 0.5, 0.1248], ["C", 0.0, 0.8333, 0.1248], ["C", 0.0, 0.3333, 0.1248], ["Si", 0.1667, 0.6667, 0.1663], ["Si", 0.3333, 0.0, 0.1663], ["Si", 0.1667, 0.1667, 0.1663], ["Si", 0.3333, 0.5, 0.1663], ["Si", 0.5, 0.8333, 0.1663], ["Si", 0.5, 0.3333, 0.1663], ["Si", 0.6667, 0.6667, 0.1663], ["Si", 0.8333, 0.0, 0.1663], ["Si", 0.6667, 0.1667, 0.1663], ["Si", 0.8333, 0.5, 0.1663], ["Si", 0.0, 0.8333, 0.1663], ["Si", 0.0, 0.3333, 0.1663], ["C", 1.0, 0.5, 0.1801], ["C", 0.1667, 0.8333, 0.1801], ["C", 0.0, 0.0, 0.1801], ["C", 0.1667, 0.3333, 0.1801], ["C", 0.3333, 0.6667, 0.1801], ["C", 0.3333, 0.1667, 0.1801], ["C", 0.5, 0.5, 0.1801], ["C", 0.6667, 0.8333, 0.1801], ["C", 0.5, 1.0, 0.1801], ["C", 0.6667, 0.3333, 0.1801], ["C", 0.8333, 0.6667, 0.1801], ["C", 0.8333, 0.1667, 0.1801], ["Si", 1.0, 0.5, 0.2218], ["Si", 0.1667, 0.8333, 0.2218], ["Si", 0.0, 0.0, 0.2218], ["Si", 0.1667, 0.3333, 0.2218], ["Si", 0.3333, 0.6667, 0.2218], ["Si", 0.3333, 0.1667, 0.2218], ["Si", 0.5, 0.5, 0.2218], ["Si", 0.6667, 0.8333, 0.2218], ["Si", 0.5, 1.0, 0.2218], ["Si", 0.6667, 0.3333, 0.2218], ["Si", 0.8333, 0.6667, 0.2218], ["Si", 0.8333, 0.1667, 0.2218], ["C", 0.1667, 0.6667, 0.2357], ["C", 0.3333, 0.0, 0.2357], ["C", 0.1667, 0.1667, 0.2357], ["C", 0.3333, 0.5, 0.2357], ["C", 0.5, 0.8333, 0.2357], ["C", 0.5, 0.3333, 0.2357], ["C", 0.6667, 0.6667, 0.2357], ["C", 0.8333, 0.0, 0.2357], ["C", 0.6667, 0.1667, 0.2357], ["C", 0.8333, 0.5, 0.2357], ["C", 0.0, 0.8333, 0.2357], ["C", 0.0, 0.3333, 0.2357], ["H", 0.1667, 0.6667, 0.2592], ["H", 0.3333, 0.0, 0.2592], ["H", 0.1667, 0.1667, 0.2592], ["H", 0.3333, 0.5, 0.2592], ["H", 0.5, 0.8333, 0.2592], ["H", 0.5, 0.3333, 0.2592], ["H", 0.6667, 0.6667, 0.2592], ["H", 0.8333, 0.0, 0.2592], ["H", 0.6667, 0.1667, 0.2592], ["H", 0.8333, 0.5, 0.2592], ["H", 0.0, 0.8333, 0.2592], ["H", 0.0, 0.3333, 0.2592], ["O", 0.3155, 0.6458, 0.9671], ["O", 0.9952, 0.8077, 0.9131], ["Ti", 0.839, 0.3872, 0.9382], ["Si", 0.9836, 0.5438, 0.6704], ["O", 0.3283, 0.183, 0.8586], ["O", 0.797, 0.2461, 0.9086], ["Ti", 0.8239, 0.7168, 0.7133], ["O", 0.0657, 0.3618, 0.7507], ["Ti", 0.1804, 0.1547, 0.8311], ["Si", 0.8344, 0.2289, 0.6753], ["Si", 0.4519, 0.3531, 0.8609], ["O", 0.4187, 0.8656, 0.6948], ["Ti", 0.1823, 0.0304, 0.7207], ["O", 0.2594, 0.2205, 0.7142], ["O", 0.7884, 0.276, 0.7412], ["O", 0.6731, 0.8677, 0.9632], ["O", 0.7047, 0.683, 0.9196], ["O", 0.3025, 0.7595, 0.9202], ["O", 0.184, 0.8333, 0.9643], ["O", 0.1538, 0.1437, 0.9181], ["O", 0.0517, 0.0232, 0.87], ["Ti", 0.7316, 0.0135, 0.936], ["O", 0.3074, 0.2455, 0.7982], ["O", 0.2413, 0.647, 0.7461], ["Si", 0.0771, 0.8611, 0.6603], ["Si", 0.6822, 0.5035, 0.8171], ["Si", 0.9321, 0.6122, 0.8018], ["O", 0.8665, 0.0082, 0.913], ["O", 0.9254, 0.3749, 0.8546], ["O", 0.3025, 0.9919, 0.9155], ["O", 0.9771, 0.697, 0.6789], ["O", 0.3413, 0.1892, 0.6392], ["O", 0.951, 0.2374, 0.6995], ["Ti", 0.159, 0.9132, 0.7831], ["Ti", 0.4545, 0.8119, 0.8901], ["Si", 0.6654, 0.6663, 0.6513], ["O", 0.5234, 0.5183, 0.6382], ["O", 0.824, 0.1696, 0.9633], ["O", 0.2218, 0.5792, 0.8532], ["Ti", 0.501, 0.2802, 0.6631], ["O", 0.0868, 0.2568, 0.8279], ["Si", 0.0171, 0.1044, 0.8961], ["O", 0.0206, 0.02, 0.9662], ["O", 0.332, 0.6496, 0.6403], ["O", 0.5361, 0.4129, 0.6907], ["O", 0.131, 0.5497, 0.6812], ["O", 0.6603, 0.8064, 0.6387], ["O", 0.2999, 0.4885, 0.9198], ["Ti", 0.2513, 0.76, 0.8371], ["O", 0.5001, 0.5043, 0.9609], ["O", 0.3847, 0.4353, 0.8413], ["O", 0.8389, 0.6391, 0.8272], ["Ti", 0.0922, 0.4354, 0.8316], ["O", 0.8035, 0.6609, 0.6367], ["O", 0.27, 0.8562, 0.8023], ["O", 0.5073, 0.6843, 0.8917], ["O", 0.8597, 0.1999, 0.6412], ["O", 0.0703, 0.0114, 0.7574], ["O", 0.8607, 0.6854, 0.9642], ["O", 0.3363, 0.494, 0.6902], ["Si", 0.9411, 0.3356, 0.8879], ["O", 0.6894, 0.3376, 0.9639], ["O", 0.479, 0.1348, 0.6862], ["O", 0.1739, 0.3721, 0.6417], ["O", 0.0331, 0.4704, 0.9103], ["Ti", 0.3705, 0.842, 0.7355], ["Si", 0.1642, 0.1619, 0.9532], ["O", 0.6891, 0.6877, 0.6862], ["O", 0.6012, 0.3879, 0.8429], ["O", 0.4665, 0.9799, 0.9625], ["O", 0.2364, 0.4981, 0.7957], ["Ti", 0.4017, 0.4036, 0.7168], ["Ti", 0.2007, 0.556, 0.9351], ["O", 0.0099, 0.95, 0.6423], ["O", 0.3093, 0.1654, 0.9653], ["O", 0.8247, 0.5239, 0.9186], ["O", 0.0064, 0.4913, 0.9643], ["Si", 0.2208, 0.5007, 0.7594], ["O", 0.6862, 0.0863, 0.6843], ["O", 0.5851, 0.9671, 0.9103], ["O", 0.5795, 0.5397, 0.7978], ["O", 0.0324, 0.2529, 0.8855], ["O", 0.4981, 0.991, 0.6405], ["O", 0.6518, 0.3272, 0.638], ["O", 0.4291, 0.8569, 0.8525], ["O", 0.7743, 0.4605, 0.7905], ["Si", 0.9116, 0.9585, 0.7429], ["O", 0.189, 0.9592, 0.6852], ["O", 0.1032, 0.9798, 0.814], ["O", 0.519, 0.9079, 0.7543], ["O", 0.8206, 0.5604, 0.7283], ["O", 0.0522, 0.5767, 0.8128], ["Si", 0.2465, 0.5156, 0.6639], ["O", 0.8702, 0.081, 0.7469], ["Ti", 0.1448, 0.9295, 0.8903], ["Si", 0.9183, 0.2427, 0.7347], ["Si", 0.3202, 0.8983, 0.9415], ["O", 0.9983, 0.7346, 0.7769], ["O", 0.1663, 0.8234, 0.6371], ["Si", 0.8473, 0.6802, 0.9286], ["O", 0.846, 0.3893, 0.6806], ["O", 0.5353, 0.3535, 0.7447], ["O", 0.9656, 0.9276, 0.7098], ["O", 0.1596, 0.306, 0.9651], ["O", 0.7831, 0.7914, 0.7464], ["O", 0.3567, 0.4712, 0.753], ["O", 0.9876, 0.5287, 0.6356], ["Si", 0.5152, 0.0086, 0.6763], ["Ti", 0.3795, 0.4345, 0.8001], ["O", 0.1585, 0.8188, 0.8626], ["Ti", 0.7115, 0.3946, 0.7488], ["Ti", 0.5089, 0.5486, 0.9195], ["O", 0.2703, 0.957, 0.7451], ["O", 0.4925, 0.4078, 0.8946]]}, "definitions": "The barrier for holes is the channel's valence edge less the insulator's, and that for electrons is the insulator's conduction edge less the channel's. By our own rule, the glass's valence edge passes over one filled level for every 20 anions, which in oxides usually puts it 0.2 to 0.7 eV under the highest, and with nitrogen can put it further. Its conduction edge passes over up to as many empty levels that are spread over fewer than ten atoms.", "notes_on_the_results": {"known_limit": "Against 12 measured cases on GaN and SiC, ten of this method's conduction edges were within about 0.8 eV, as often high as low. MgO's was about 3 eV too low, and that of an oxide of Al and Ti 1.5 eV too high. So a change in the barrier for electrons between insulators was no better than predicting none. "}, "run_times": ["r²SCAN and HSE06 on the channel's crystal (8 atoms): 8 s on 16 vCPUs (Intel Xeon).", "melt, quench and vibrations of the glass with PET-MAD, 6 runs (108 atoms): 1,523 to 1,794 s each on 4 vCPUs (AMD EPYC).", "r²SCAN relaxation of the glass in the DFT code, 6 runs (108 atoms): 120 to 545 s each on 16 vCPUs (AMD EPYC, Intel Xeon).", "levels of the glass in the DFT code, once with HSE06 and twice with dielectric-dependent PBE0, 6 runs (108 atoms): 301 to 599 s each on 16 vCPUs (AMD EPYC, Intel Xeon).", "melt and quench of the insulator on the channel with PET-MAD, 10 runs (282 atoms): 758 to 1,489 s each on 16 vCPUs (AMD EPYC, Intel Xeon).", "r²SCAN relaxation of the stack in the DFT code, 10 runs (378 atoms): 157 to 323 s each on 16 vCPUs (AMD EPYC, Intel Xeon)."]}